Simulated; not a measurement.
{"formula": "CeMgGeH", "space_group": "P4/nmm", "property": "magnetic ground state among collinear orders", "method": {"name": "r²SCAN", "program": "dft", "known_error": "On compounds of Ce, Yb and the actinides in our tests, it told rightly whether a magnet has a net moment or is an antiferromagnet in 29 of 41, and gave moments to 30 of 43 that have no magnetic order. Its competing phases and elements may have used any of our builds. Put on one zero, their energies agreed within 0.13 meV per atom in nine of ten, but about one magnetic run in fifty ended in another state."}, "notes": ["The moments are spins alone, and a site's is that within a sphere whose radius is about 0.4 of its atom's shortest bond.", "The polarisation is averaged over about 0.1 eV.", "r²SCAN leaves the 4f electron of trivalent Ce at the Fermi level, which can make an insulator a metal. A partly filled 4f shell has several states in r²SCAN, and a calculation can end in one that is up to 0.1 eV per atom above the lowest.", "r²SCAN can give a metal moments that are too large, or that the real one lacks, and can choose the wrong order.", "The moment on Ce is the spin alone, without the orbital moment, which opposes the spin and is usually larger."], "caution": "Some of these results are doubtful; see the notes after them.", "values": {"magnetic_order": "ferromagnetic", "kind_of_order_is_decided_in_this_method": false, "net_moment_μB_per_formula_unit": 1.0, "magnetisation_T": 0.16, "site_moments_μB": {"Ce": 0.93, "Ge": -0.03}, "spin_polarisation_at_fermi_level_percent": 83, "list_of_orders": [{"order": "spins opposed in none of the Ce–Ce pairs at 3.73 Å, none at 4.29 Å and all at 6.56 Å", "energy_meV_per_magnetic_atom": -0.1}, {"order": "parallel spins", "energy_meV_per_magnetic_atom": 0}, {"order": "spins opposed in half of the Ce–Ce pairs at 3.73 Å, half at 4.29 Å and half at 6.56 Å", "energy_meV_per_magnetic_atom": 3.3}, {"order": "spins opposed in half of the Ce–Ce pairs at 3.73 Å, all at 4.29 Å and half at 6.56 Å", "energy_meV_per_magnetic_atom": 3.9}, {"order": "spins opposed in all of the Ce–Ce pairs at 3.73 Å, none at 4.29 Å and none at 6.56 Å", "energy_meV_per_magnetic_atom": 7.6}]}, "structure": {"origin_choice": 2, "cell": {"a": 4.291, "c": 7.982}, "sites": [["Ce", "2c", 0.25, 0.25, 0.3641], ["Mg", "2a", 0.75, 0.25, 0], ["Ge", "2c", 0.25, 0.25, 0.7846], ["H", "2b", 0.75, 0.25, 0.5]], "relaxed_in": "r²SCAN", "starting_structure": "a calculated one from the Alexandria database"}, "ground_state": {"method": "r²SCAN", "program": "dft", "energy_above_hull_meV_per_atom": 0}, "notes_on_the_results": {"notes": ["By their coarse meshes of k-points, the list's energies can be several meV off.", "One spin's valence bands overlap the other's conduction bands, or nearly do, so the crystal isn't a half-metal. For that and for its polarisation, the Fermi level is found with no smearing, since smearing would put it beyond both of those edges.", "The magnetic order is undecided, since the lowest states are too close to rank with confidence. One of them has opposed spins and no net moment, and the values are for another.", "No state is clearly lower than this one, of those found from seven collinear starts. The list's distances and energies, per Ce, are from rougher runs with fewer k-points, on the structure relaxed from parallel spins. With the full k-points, and relaxed only where that promised a gain, the best other state lies 0.2 meV per Ce lower. That is so slight that parallel spins are shown by convention. The list leaves out further states, from +8.8 up.", "The majority spin has a gap of 0.11 eV, with the Fermi level within 0.05 eV of its upper edge.", "The ground state's bands, in r²SCAN, touch or overlap only slightly, and that functional can close a real gap."]}}